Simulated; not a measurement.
{"formula": "Fe2PdPt3", "space_group": "Fddd", "property": "relaxed structure and formation energy", "method": {"name": "r²SCAN", "program": "our DFT code", "known_error": "On magnetic metals in our tests, it missed measured formation enthalpies by 0.08 eV per atom and volumes by 2% on average. Its competing phases and elements may have used any of our builds. Put on one zero, their energies agreed within 0.13 meV per atom in nine of ten, but about one magnetic run in fifty ended in another state."}, "notes": ["A learned potential took the relaxation's first steps, and DFT finished it. No distortion of lower symmetry was looked for, except any that an order of spins or orbitals brings, so the crystal may be unstable against one.", "The values with spin–orbit coupling rest on a further run, with no atom moved and the spins started along c. All the others leave it out. In our tests on six compounds, our DFT code and VASP differed by 0.01 eV per atom on average in the coupling's effect on the formation energy.", "The hull is built from a list of measured and predicted phases of these elements, in the same method. Most of those were relaxed by a learned potential and then loosely by DFT, which in a few left the potential's cell as it was.", "In our tests the cohesive energies of 22 transition metals missed by 0.4 eV per atom on average, and a compound carries its elements' errors in proportion.", "The states at the Fermi level are averaged over about 0.1 eV.", "A label such as Pt1 counts that element's sites, in the structure's order.", "The formation energy is relative to ferromagnetic bcc Fe, fcc Pd (ferromagnetic in r²SCAN, unlike the real metal; the moments lower that metal by about 10 meV per Pd atom) and fcc Pt.", "Our list of phases has no other structure of this formula, so none was compared.", "r²SCAN puts the magnetic metals Cr, Fe and Co too low in energy beside many of their compounds, so one that has been made can seem unstable, most of all where that element is among its competing phases. In our tests, the formation energies of CoSb, Co₂P, Zr₂Co, HfCo₂, FeGe, FeSi and Cr₃Si lay about 0.1 to 0.2 eV per atom above measured ones, but those of Pt's alloys with Cr or Fe (CrPt₃, FePt, FePt₃ and Fe₃Pt) lay about as far below.", "r²SCAN can give a metal moments that are too large, or that the real one lacks, and can choose the wrong order."], "structure": {"origin_choice": 2, "cell": {"a": 5.411, "b": 7.813, "c": 16.358}, "sites": [["Fe", "16g", 0.125, 0.125, 0.4544], ["Pd", "8a", 0.125, 0.125, 0.125], ["Pt", "8b", 0.125, 0.125, 0.625], ["Pt", "16g", 0.125, 0.125, 0.2902]], "relaxed_in": "r²SCAN", "before_relaxation": {"source": "a calculated one from the Alexandria database", "space_group": "Fddd", "origin_choice": 2, "cell": {"a": 5.46, "b": 7.807, "c": 16.508}, "sites": [["Fe", "16g", 0.125, 0.125, 0.4556], ["Pd", "8a", 0.125, 0.125, 0.125], ["Pt", "8b", 0.125, 0.125, 0.625], ["Pt", "16g", 0.125, 0.125, 0.2904]]}}, "values": {"formation_energy_eV_per_atom": -0.247, "energy_above_hull_meV_per_atom": 41, "cohesive_energy_eV_per_atom": 5.33, "band_gap_eV": 0.0, "states_at_fermi_level_per_eV_per_atom": 0.53, "unenhanced_sommerfeld_coefficient_mJ_per_K2_per_mol_of_atoms": 1.26, "density_g_per_cm3": 15.43, "volume_Å3_per_atom": 14.41, "magnetic_order": "ferromagnetic", "kind_of_order_is_decided_in_this_method": true, "net_moment_μB_per_formula_unit": 7.89, "formation_energy_with_spin_orbit_eV_per_atom": -0.235, "band_gap_with_spin_orbit_eV": 0.0, "states_at_fermi_level_with_spin_orbit_per_eV_per_atom": 0.57, "dimensions_of_bonding": 3, "is_polar": false, "nearest_neighbours_Å": {"Fe–Pt": 2.69, "Pd–Pt": 2.7}, "neighbours": {"Fe": "8 Pt at 2.69 to 2.79 Å, 2 Pd at 2.71 Å and 2 Fe at 2.80 Å [cuboctahedron]", "Pd": "8 Pt (2 at 2.70, 2 at 2.71 and 4 at 2.75 Å) and 4 Fe at 2.71 Å [cuboctahedron]", "Pt1": "2 Pd at 2.71 Å, 6 Fe (4 at 2.71 and 2 at 2.79 Å) and 4 Pt at 2.75 Å [cuboctahedron]", "Pt2": "5 Fe (1 at 2.69, 2 at 2.71 and 2 at 2.76 Å), 3 Pd (1 at 2.70 and 2 at 2.75 Å) and 4 Pt (2 at 2.72 and 2 at 2.75 Å) [cuboctahedron]"}, "lowest_mixture_of_other_formulas": [{"formula": "FePdPt2", "space_group": "P4/mmm", "share_of_atoms": 0.667, "formation_energy_eV_per_atom": -0.261, "structure_is_by_analogy": true}, {"formula": "FePt", "space_group": "P4/mmm", "share_of_atoms": 0.333, "formation_energy_eV_per_atom": -0.341, "structure_is_from": "the Materials Project"}], "energy_above_that_mixture_meV_per_atom": 41}, "run_times": {"relaxation_and_ground_state": ["The learned potential PET-OMat, first guess at the structure, which DFT may not use (12 atoms): 11 s on 4 vCPUs (AMD EPYC).", "Our DFT code, r²SCAN single point, 2 runs (12 atoms): 21 s (48 k-points, spin-polarised) and 33 s (288 k-points, light settings) on 4 vCPUs (Intel Xeon).", "Our DFT code, r²SCAN single point, 16 runs (spin-polarised): from 18 s (12 atoms, 288 k-points, light settings) to 1.8 min (24 atoms, 288 k-points) on 16 vCPUs, summing to 9.8 min.", "Our DFT code, r²SCAN relaxation, 4 runs (spin-polarised): from 28 s (12 atoms, 256 k-points, 5 steps) to 72 s (24 atoms, 120 k-points, 5 steps) on 16 vCPUs (Intel Xeon), summing to 3.5 min.", "Our DFT code, r²SCAN single point with band energies (12 atoms, 504 k-points, bands at 212 k-points, spin-polarised): 67 s on 16 vCPUs (Intel Xeon).", "Our DFT code, r²SCAN single point with density of states (12 atoms, 135 k-points, 1,080-point k-mesh for the density of states, spin-polarised): 33 s on 16 vCPUs (Intel Xeon).", "Our DFT code, r²SCAN+SOC single point with density of states (12 atoms, 135 k-points, 1,080-point k-mesh for the density of states): 1.7 min on 16 vCPUs (Intel Xeon).", "Together these used 4.5 vCPU-hours."]}}